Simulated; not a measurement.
{"formula": "Rb2PuSnTe4", "space_group": "P2/m", "property": "band gap", "method": {"name": "HSE06, without phonons or spin–orbit coupling", "program": "dft", "known_error": "In our tests HSE06 left no gap in two magnets that are measured to have one of about 1 eV or more."}, "notes": ["The calculation keeps the crystal's symmetry, so it could miss a gap that needs orbitals or charges to order, or atoms to pair.", "The remaining notes are on the crystal's structure and ground state.", "A partly filled 5f shell has several states in r²SCAN, and a calculation can end in one that is up to 0.1 eV per atom above the lowest, with another gap and another ranking of the magnetic orders. In our tests, r²SCAN's volumes for metals with moments on plutonium ran from 6% too small to 10% too large.", "The ground state's moments on plutonium are the spins alone, without the orbital moments that spin–orbit coupling brings. The real moments on plutonium, and their order, may be quite different, and in many such metals they vanish.", "DFT can miss strong correlation in the 5f bands of plutonium, so the real states at the Fermi level may be quite different.", "r²SCAN+rVV10 can give a metal moments that are too large, or that the real one lacks, and can choose the wrong order."], "caution": "The crystal's structure or ground state is in some doubt; see the notes after the results.", "structure": {"cell": {"a": 7.992, "b": 4.508, "c": 8.762, "beta": 106.85}, "sites": [["Rb", "1a", 0, 0, 0], ["Rb", "1e", 0.5, 0.5, 0], ["Pu", "1f", 0, 0.5, 0.5], ["Sn", "1g", 0.5, 0, 0.5], ["Te", "2m", 0.2345, 0, 0.7007], ["Te", "2n", 0.266, 0.5, 0.3012]], "relaxed_in": "r²SCAN+rVV10", "starting_structure": "a calculated one from the Alexandria database"}, "values": {"band_gap_eV": 0.0}, "ground_state": {"method": "r²SCAN+rVV10", "program": "dft", "energy_above_hull_meV_per_atom": 46, "band_gap_eV": 0.0, "band_gap_with_spin_orbit_eV": 0.0, "magnetic_order": "ferromagnetic", "kind_of_order_is_decided_in_this_method": false}, "notes_on_the_results": {"notes": ["Neither spin has a gap at the Fermi level in HSE06.", "The remaining notes are on the crystal's structure and ground state.", "The magnetic order is undecided, since the lowest states are too close to rank with confidence.", "A distortion to a lower symmetry strains the crystal by up to 0.5% and shifts atoms by up to 0.09 Å, which is averaged out in the structure that is given."]}, "run_times": {"this_property": ["HSE06 single point with band energies, 2 runs (32 atoms, 4 k-points, bands at 9 k-points, spin-polarised): 89 min to 2.3 h each on 32 vCPUs (Intel Xeon).", "PBEsol+U single point, with its SCF unconverged, 2 runs (32 atoms, 4 k-points, spin-polarised): 8.0 to 16 min each on 4 vCPUs (Intel Xeon).", "PBEsol+U single point (32 atoms, 4 k-points, spin-polarised): 11 min on 16 vCPUs (Intel Xeon).", "PBEsol+U single point (32 atoms, 4 k-points, spin-polarised): 5.4 min on 4 vCPUs (Intel Xeon).", "PBEsol+U search for the lowest filling of the orbitals, with its SCF unconverged (32 atoms, 4 k-points, spin-polarised, light settings): 6.8 min on 4 vCPUs (Intel Xeon).", "Together these used 126 vCPU-hours."]}}